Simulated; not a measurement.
{"molecule": "TaEt", "what": "How ethyltantalum ionises, takes up an electron and breaks into ions, in the gas", "formula": "C2H5Ta", "ligands": {"Et": "ethyl"}, "about": "Each species is calculated as one molecule in vacuum, in its lowest form found. Molecules are chosen to fill series, and some have never been made.", "series": ["The ions of MEt, in the gas", "The ions of TaX, in the gas", "The ions of TaEtClₙ, in the gas", "Ions by the loss of Et from MEt, in the gas", "Ions by the loss of X from TaX, in the gas", "Ions by the loss of Et from TaEtClₙ, in the gas"], "method": {"program": "PySCF 2.15.1, with density fitting. Our own code converges most of its orbitals, by direct minimisation, moves the atoms, and does some of its sums in a faster order.", "structures": "Relaxed in ωB97X-D3(BJ) and def2-TZVP (def2-SVP on C and H past 12 atoms), with core potentials beyond Kr, and with diffuse s and p functions for an anion. Differences of its forces gave the harmonic vibrations. Hirshfeld's charges and spins rest on spherical, spin-restricted Hartree–Fock atoms in their ground configurations, with fractional fillings.", "search": "A neutral's shapes, conformers and spins were searched with the learned potential OrbMol-v2, and then with DFT. Each ion was relaxed in its likely spins, first in def2-SVP, from the neutral's structure, from forms that the potential proposed and, with up to 8 atoms, from stretched and bent ones. It's the lowest form that any start reached, even if its bonds changed. Other isomers weren't searched for, and may lie lower.", "energies": "Differences of single points on those structures, with all electrons and scalar relativity (X2C), in x2c-TZVPPall with diffuse s, p and d functions (on H, x2c-TZVPall with a diffuse s). Each electronic state is the lowest found in ωB97X-D3(BJ), and the other methods start from it. Open shells are unrestricted, and so is a singlet where that was found to lower it. The main method is ωB97M-V, whose VV10 term is added after convergence, and B2GP-PLYP is a double hybrid. Each species has the spin that is lowest in ωB97M-V, unless all three other functionals put another lower. PBE0, and r²SCAN more so, tend to spread a hole or an extra electron too widely, which makes such ions too stable. An anion counts only if it holds its electron, in ωB97M-V and at its own structure, since the energy of one that doesn't depends on the basis.", "CCSD(T)": "On BHandHLYP's determinant of the same state, in x2c-QZVPPall with diffuse s to f functions (on H, x2c-TZVPPall with diffuse s and p). The empty orbitals are cut to the natural ones with fillings over about 10⁻⁴, and MP2 adds the rest. The valence is correlated, with the outer core of groups 1 to 12 and the filled d shell of groups 13 and 14. It isn't extrapolated to a complete basis.", "shared_terms": "Every method's value includes the same spin–orbit shift, from two-component X2C with Boettger's screening, in a split-valence basis, with 30% exact and 70% non-collinear Slater exchange, whose spin part is scaled where a transition metal's spin would otherwise change. In tests that scaling itself lowered a state by up to 0.14 eV (2% of an ionisation energy), and which states had it isn't recorded. The shift can also miss much of a degenerate level's lowering, which matters most in small radicals of heavy metals. Adiabatic values and thresholds are for 0 K, with the same unscaled zero-point energies. Vertical ones have none. An affinity is positive where the anion lies below the neutral.", "neutrals_whose_search_was_refined_in_PBE0-D3(BJ)_in_dft": ["TaEt", "C2H5"]}, "checks_against_measurements": ["On 24 measured vertical ionisation energies of transition metals' compounds (d⁰ and d¹⁰ halides and oxides, metallocenes and two carbonyls), ωB97M-V is off by a mean of 0.22 eV (2.3%), which passes the limit of 5% that was set beforehand, as do its trends. It had no case like this one, so this counts as unchecked.", "On 23 measured adiabatic ionisation energies of transition metals' compounds (small oxides, carbonyls, Cp compounds and three monofluorides), ωB97M-V is off by a mean of 0.22 eV (2.9%), which passes the limit of 5% that was set beforehand, as do its trends. It had no case like this one, so this counts as unchecked.", "On 36 measured adiabatic electron affinities of transition metals' compounds (mostly oxides and carbonyls, with only two halides), ωB97M-V is off by a mean of 0.20 eV (9.8%), which passes the limit of 12% that was set beforehand, as do its trends. It had no case like this one, so this counts as unchecked.", "On 14 measured vertical detachment energies (two thirds of them of metal halides' closed-shell anions), ωB97M-V is off by a mean of 0.13 eV (2.7%), but that is too few to judge. It gave no value for 1 more. Its mean signed error is -2.0%, and its largest is 0.22 eV. Its differences between related molecules are 17% off, and 5 of the 5 that are clearly not zero have the right sign. The other methods' mean errors are PBE0-D3(BJ) 11.1% on 14, r²SCAN-D4 15.0% on 14, B2GP-PLYP-D3(BJ) 5.4% on 14, CCSD(T) 1.2% on 14.", "On 16 measured thresholds of dissociative ionisation (of halomethanes, three hydrides and three carbonyls), ωB97M-V is off by a mean of 0.25 eV (2.1%), which passes the limit of 3% that was set beforehand, as do its trends. It had no case like this one, so this counts as unchecked.", "Vertical affinities and the other thresholds have no check of their own."], "check_of_the_search": "120 of these molecules, of up to 25 atoms, were drawn at random and calculated again from other starts, with twice the search. Of 63 main-group ones, 59 kept their ionisation energies and adiabatic affinity within 0.05 eV (about 0.5% of an ionisation energy), and in 1 a value changed by over 0.2 eV or only one search found the ion. Of 57 with a transition metal, 54 kept their ionisation energies and adiabatic affinity within 0.05 eV (about 0.5% of an ionisation energy), and in none a value changed by over 0.2 eV or only one search found the ion.", "check_in_a_second_code": "Psi4 1.11 repeated ωB97M-V's single points for 56 small molecules drawn at random, from its own first guess and with no search for the electronic state. Of 99 adiabatic ionisation energies and affinities, 88 agree within 0.02 eV (about 0.2% of an ionisation energy, or 1% of an affinity), and 9 differ by over 0.1 eV. In 8 of those Psi4's total energies are the higher, as they would be if it stopped in a higher state. The median difference is 0.3 meV. ", "doubts": ["One determinant may give only part of the spin–orbit lowering of the free Ta, so thresholds that produce it may be too high.", "One determinant may give only part of the spin–orbit lowering of the free Ta⁺, so thresholds that produce it may be too high.", "One determinant may give only part of the spin–orbit lowering of the free Ta⁻, so thresholds that produce it may be too high."], "ionisation": {"vertical_ionisation_energy": {"eV": {"ωB97M-V": 6.9, "PBE0-D3(BJ)": 6.57, "r²SCAN-D4": 6.47, "B2GP-PLYP-D3(BJ)": 6.76, "CCSD(T)": 6.88}, "agreement": "They agree on its sign, and span 0.43 eV (6% of ωB97M-V's).", "of_which_eV": {"spin–orbit": 0.2}}, "adiabatic_ionisation_energy": {"the_ion_is": "rearranged", "eV": {"ωB97M-V": 6.71, "PBE0-D3(BJ)": 6.36, "r²SCAN-D4": 6.27, "B2GP-PLYP-D3(BJ)": 6.6, "CCSD(T)": 6.72}, "agreement": "They agree on its sign, and span 0.45 eV (7% of ωB97M-V's).", "of_which_eV": {"zero-point": 0.01, "spin–orbit": 0.21}}, "the_ion's_relaxation_from_the_neutral's_structure_in_ωB97M-V_eV": -0.21, "the_orbital_that_is_emptied_in_ωB97M-V": {"percent_on": {"Ta 6s": 77, "Ta 5d": 18}, "rms_radius_Å": 1.9, "without_that_electron_it_is_a": "quartet"}, "notes": ["TaEt⁺ has 1 new Ta–C contact at a bonding distance (2.53 Å) and 1 new Ta–H contact at a bonding distance (2.18 Å).", "A spectrum is unlikely to show the adiabatic value, since that form is so unlike the neutral, and a barrier may lie between them.", "In the search's def2-SVP, the lowest form with the neutral's bonds is a quartet 0.1 eV higher, which may not be a minimum."]}, "attachment": {"vertical_electron_affinity": {"eV": {"ωB97M-V": 0.36, "PBE0-D3(BJ)": 0.57, "r²SCAN-D4": 0.64, "B2GP-PLYP-D3(BJ)": 0.31, "CCSD(T)": 0.51}, "agreement": "They agree on its sign, and span 0.33 eV (92% of ωB97M-V's).", "of_which_eV": {"spin–orbit": -0.03}}, "adiabatic_electron_affinity": {"eV": {"ωB97M-V": 0.47, "PBE0-D3(BJ)": 0.65, "r²SCAN-D4": 0.71, "B2GP-PLYP-D3(BJ)": 0.41, "CCSD(T)": 0.61}, "agreement": "They agree on its sign, and span 0.30 eV (64% of ωB97M-V's).", "of_which_eV": {"zero-point": 0.03, "spin–orbit": -0.01}}, "anion's_vertical_detachment_energy": {"eV": {"ωB97M-V": 0.53, "PBE0-D3(BJ)": 0.72, "r²SCAN-D4": 0.65, "B2GP-PLYP-D3(BJ)": 0.47, "CCSD(T)": 0.65}, "agreement": "They agree on its sign, and span 0.25 eV (47% of ωB97M-V's).", "of_which_eV": {"spin–orbit": -0.04}}, "the_ion's_relaxation_from_the_neutral's_structure_in_ωB97M-V_eV": -0.07, "the_extra_electron's_orbital_in_the_relaxed_anion_in_ωB97M-V": {"percent_on": {"Ta 5d": 94, "beyond the free atoms' filled and partly filled shells": 4}, "rms_radius_Å": 1.6, "without_that_electron_it_is_a": "triplet"}}, "breaking": {"a_threshold_is": "The least energy that an electron has to bring, for two parts at rest in their lowest forms. An ion can appear later than that, since no barrier or rate of breaking is calculated, and attachment happens only at the molecule's resonances, which aren't calculated either. A negative threshold means that the step gives out energy. To break a bond into neutrals or an ion pair, an electron usually has to excite the molecule first, which can take several eV more than the energy given. Only the breaks that are listed were calculated, and another, such as one within a ligand or the loss of H2 or HX, may need less.", "breaks": [{"parts": [{"species": "Ta", "name": "tantalum atom", "spins": {"Ta": "quartet", "Ta⁺": "quintet", "Ta⁻": "quintet"}, "in_ωB97M-V_eV": {"adiabatic ionisation energy": 7.71, "adiabatic electron affinity": -0.22}}, {"species": "C2H5", "name": "ethyl radical", "spins": {"C2H5": "doublet", "C2H5⁺": "singlet", "C2H5⁻": "singlet"}, "in_ωB97M-V_eV": {"adiabatic ionisation energy": 7.99, "adiabatic electron affinity": -0.24}}], "thresholds": [{"bond dissociation energy at 0 K": "TaEt → Ta + C2H5", "eV": {"ωB97M-V": 2.26, "PBE0-D3(BJ)": 2.34, "r²SCAN-D4": 2.31, "B2GP-PLYP-D3(BJ)": 2.32, "CCSD(T)": 2.28}, "agreement": "They agree on its sign, and span 0.08 eV (4% of ωB97M-V's).", "of_which_eV": {"zero-point": -0.08, "spin–orbit": -0.13}}, {"dissociative ionisation": "e⁻ + TaEt → Ta⁺ + C2H5 + 2 e⁻", "eV": {"ωB97M-V": 9.97, "PBE0-D3(BJ)": 9.73, "r²SCAN-D4": 9.56, "B2GP-PLYP-D3(BJ)": 9.94, "CCSD(T)": 9.92}, "agreement": "They agree on its sign, and span 0.41 eV (4% of ωB97M-V's).", "of_which_eV": {"zero-point": -0.08, "spin–orbit": 0.08}, "dissociation_energy_of_TaEt⁺_into_these_in_ωB97M-V_eV": 3.26}, {"dissociative ionisation": "e⁻ + TaEt → Ta + C2H5⁺ + 2 e⁻", "eV": {"ωB97M-V": 10.25, "PBE0-D3(BJ)": 10.5, "r²SCAN-D4": 10.6, "B2GP-PLYP-D3(BJ)": 10.41, "CCSD(T)": 10.37}, "agreement": "They agree on its sign, and span 0.35 eV (3% of ωB97M-V's).", "of_which_eV": {"zero-point": -0.04, "spin–orbit": -0.13}, "dissociation_energy_of_TaEt⁺_into_these_in_ωB97M-V_eV": 3.55}, {"dissociative attachment": "e⁻ + TaEt → Ta⁻ + C2H5", "eV": {"ωB97M-V": 2.48, "PBE0-D3(BJ)": 2.19, "r²SCAN-D4": 2.09, "B2GP-PLYP-D3(BJ)": 2.53, "CCSD(T)": 2.3}, "agreement": "They agree on its sign, and span 0.44 eV (18% of ωB97M-V's).", "of_which_eV": {"zero-point": -0.08, "spin–orbit": 0.18}, "dissociation_energy_of_TaEt⁻_into_these_in_ωB97M-V_eV": 2.95}, {"dissociative attachment": "e⁻ + TaEt → Ta + C2H5⁻", "eV": {"ωB97M-V": 2.5, "PBE0-D3(BJ)": 2.72, "r²SCAN-D4": 2.75, "B2GP-PLYP-D3(BJ)": 2.66, "CCSD(T)": 2.51}, "agreement": "They agree on its sign, and span 0.25 eV (10% of ωB97M-V's).", "of_which_eV": {"zero-point": -0.12, "spin–orbit": -0.13}, "dissociation_energy_of_TaEt⁻_into_these_in_ωB97M-V_eV": 2.97}, {"ion pair": "e⁻ + TaEt → Ta⁺ + C2H5⁻ + e⁻", "eV": {"ωB97M-V": 10.21, "PBE0-D3(BJ)": 10.12, "r²SCAN-D4": 10.0, "B2GP-PLYP-D3(BJ)": 10.28, "CCSD(T)": 10.14}, "agreement": "They agree on its sign, and span 0.28 eV (3% of ωB97M-V's).", "of_which_eV": {"zero-point": -0.12, "spin–orbit": 0.08}}]}], "notes": ["In ωB97M-V the lowest dissociative ionisation here is e⁻ + TaEt → Ta⁺ + C2H5 + 2 e⁻, at 9.97 eV. It's the lowest in the other methods too.", "In ωB97M-V the lowest dissociative attachment here is e⁻ + TaEt → Ta⁻ + C2H5, at 2.48 eV. It's the lowest in the other methods too."]}, "structures": [{"species": "TaEt", "spin": "triplet", "⟨S²⟩_in_ωB97M-V": 2.02, "spins_relaxed": ["singlet", "triplet", "quintet"], "electronic_energies_of_other_low_spins_over_this_one_eV": {"singlet": {"ωB97M-V": 0.32, "PBE0-D3(BJ)": 0.23, "r²SCAN-D4": 0.03, "B2GP-PLYP-D3(BJ)": 0.31, "note": "This is a mixture of spins (⟨S²⟩ is 1.05 in ωB97M-V), so the pure singlet's gap may differ much. It's probably about twice as large."}, "quintet": {"ωB97M-V": 0.51, "PBE0-D3(BJ)": 0.08, "r²SCAN-D4": 0.01, "B2GP-PLYP-D3(BJ)": 0.46}}, "in_ωB97X-D3(BJ)": {"parts": [{"part": "Ta", "count": 1, "Hirshfeld_charge_e": 0.14, "Hirshfeld_spin": 1.94}, {"part": "Et", "count": 1, "distances_Å": {"Ta–C": 2.092}, "Hirshfeld_charge_e": -0.15, "Hirshfeld_spin": 0.06}], "zero_point_energy_eV": 1.701, "harmonic_wavenumbers_cm⁻¹": "112 124 376 479 866 899 1014 1206 1230 1408 1419 1501 1507 2977 3026 3051 3112 3125", "atoms_Å": "Ta 0.000 0.000 0.000; C -2.633 1.599 0.003; C -2.085 0.168 0.033; H -2.288 2.177 0.865; H -2.311 2.131 -0.896; H -3.727 1.612 0.017; H -2.431 -0.422 -0.833; H -2.405 -0.375 0.939"}}, {"species": "TaEt⁺", "spin": "quartet", "⟨S²⟩_in_ωB97M-V": 3.76, "spins_relaxed": ["doublet", "quartet"], "electronic_energies_of_other_low_spins_over_this_one_eV": {"doublet": {"ωB97M-V": 0.19, "PBE0-D3(BJ)": 0.33, "r²SCAN-D4": 0.31, "B2GP-PLYP-D3(BJ)": 0.28, "note": "This is a mixture of spins (⟨S²⟩ is 1.49 in ωB97M-V), so the pure doublet's gap may differ much."}}, "starts_relaxed": {"by the learned potential": 20, "by DFT": 6}, "in_ωB97X-D3(BJ)": {"parts": [{"part": "Ta", "count": 1, "Hirshfeld_charge_e": 0.84, "Hirshfeld_spin": 2.84}, {"part": "Et", "count": 1, "distances_Å": {"Ta–C": 2.061}, "Hirshfeld_charge_e": 0.16, "Hirshfeld_spin": 0.16}], "zero_point_energy_eV": 1.712, "harmonic_wavenumbers_cm⁻¹": "196 292 450 559 876 898 1009 1143 1159 1412 1414 1454 1561 2625 3091 3128 3150 3203", "atoms_Å": "Ta 0.000 0.000 0.000; C -2.182 1.027 0.754; C -1.833 -0.462 0.821; H -2.339 1.472 1.735; H -1.353 1.676 0.318; H -3.019 1.239 0.092; H -2.462 -1.100 0.195; H -1.786 -0.868 1.835"}}, {"species": "TaEt⁻", "spin": "quartet", "⟨S²⟩_in_ωB97M-V": 3.8, "spins_relaxed": ["doublet", "quartet", "sextet"], "electronic_energies_of_other_low_spins_over_this_one_eV": {"doublet": {"ωB97M-V": 0.51, "PBE0-D3(BJ)": 0.48, "r²SCAN-D4": 0.27, "B2GP-PLYP-D3(BJ)": 0.41, "note": "This is a mixture of spins (⟨S²⟩ is 1.73 in ωB97M-V), so the pure doublet's gap may differ much."}}, "starts_relaxed": {"by the learned potential": 24, "by DFT": 7}, "in_ωB97X-D3(BJ)": {"parts": [{"part": "Ta", "count": 1, "Hirshfeld_charge_e": -0.57, "Hirshfeld_spin": 2.9}, {"part": "Et", "count": 1, "distances_Å": {"Ta–C": 2.193}, "Hirshfeld_charge_e": -0.43, "Hirshfeld_spin": 0.1}], "zero_point_energy_eV": 1.675, "harmonic_wavenumbers_cm⁻¹": "121 145 358 418 867 884 1014 1164 1238 1393 1424 1495 1503 2903 2970 2985 3051 3084", "atoms_Å": "Ta 0.000 0.000 0.000; C -2.749 1.670 0.152; C -2.169 0.252 0.208; H -2.436 2.252 1.026; H -2.379 2.209 -0.729; H -3.849 1.705 0.114; H -2.544 -0.343 -0.651; H -2.521 -0.279 1.110"}}], "run_times": ["ωB97X-D3(BJ) relaxations of a neutral species, with its vibrations, and its single points in four functionals and with spin–orbit coupling, and its ions at that structure, its Hartree–Fock orbitals and its dipole in small fields, in PySCF, 3 runs (1 to 8 atoms): 108 to 2,251 s each on 4 vCPUs (AMD EPYC).", "CCSD(T) in a quadruple-zeta basis, in PySCF, 3 runs (8 atoms): 251 to 1,389 s each on 8 vCPUs (AMD EPYC).", "search over the ions' shapes, conformers and spins, with the learned potential OrbMol-v2, 2 runs (7 to 8 atoms): 22 to 40 s each on 4 vCPUs (AMD EPYC).", "ωB97X-D3(BJ) relaxations of a cation, with its vibrations, and its single points in four functionals and with spin–orbit coupling, in PySCF, 3 runs (1 to 8 atoms): 76 to 1,134 s each on 4 vCPUs (AMD EPYC).", "ωB97X-D3(BJ) relaxations of an anion, with its vibrations, and its single points in four functionals and with spin–orbit coupling, in PySCF, 3 runs (1 to 8 atoms): 101 to 2,321 s each on 4 vCPUs (AMD EPYC, Intel Xeon).", "CCSD(T) in a quadruple-zeta basis, in PySCF, 6 runs (1 to 7 atoms): 15 to 70 s each on 4 vCPUs (AMD EPYC)."]}